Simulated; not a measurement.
{"material": "amorphous SiO₂/largely crystalline HfO₂ with an oxide layer of 75% Ga and 25% Sc", "family": "dipole layers between amorphous silica and largely crystalline hafnia", "design": {"dopant": "Sc", "codopant": "Ga", "share": 75}, "added_cations_1e14_per_cm2": {"Ga": 5.44, "Sc": 1.81}, "method": "Learned potentials made this structure. NEP89 quenched the two films, and PET-MAD relaxed them, and then, with every mass set to 25 u, melted the middle of the stack at 5000 K, held it at 3200 K for 4.5 ps, cooled it to 1400 K in 9 ps and then to 100 K, and relaxed it. r²SCAN at 500 eV (PAW, Γ point, dipole correction) then relaxed it for up to 12 steps, towards 0.12 eV/Å. Atoms tagged 0 stayed where the potentials put them, and those tagged 2 moved as one body. The undoped stacks' and crystalline oxides' values were calculated beforehand in the DFT code, with the same PAW files. A threshold shift is the vacuum step of a blank, which is the same stack with a layer of HfO₂, less this stack's.", "check_against_measurements": "This method missed its check: for six elements, differences between mean shifts were 0.32 V off, where 0.25 was allowed and predicting no change gives 0.44. That supports a large change's direction, and not its size. The other quantities are unchecked. No measured shift was compared for Ga. Measured with Sc alone, in other stacks: −0.05 V for a whole film of its oxide, with fixed charge taken out (Adachi et al., ECS Transactions 11(4), 157, 2007).", "limits": "There is no silicon channel, gate metal or fixed charge, and the layer was put at the interface by hand. The potentials have no explicit long-range electrostatics. PET-MAD's energies favour large dipoles more than r²SCAN's do, so it probably exaggerates differences between layers. The slab's free faces can set its gap. The melt's height is fixed by an assumed volume for each oxide, which the added thickness mostly repeats.", "note": "This is one small glass. Its step scatters from glass to glass by 0.6 to 1.2 V, depending on the layer, so only the mean of many is a prediction. A state's shares are as the DFT code divides it among the atoms, and another division would give other shares.", "zero_of_the_shifts": "The blank only adds HfO₂ to HfO₂, which should shift nothing, yet its vacuum step lies 0.26 ± 0.05 V from that of the stack with no layer, for an unknown cause. So the zero of these shifts is unsure by about that much, and those from the blank were mostly more negative than the measured ones.", "threshold_shift_of_all_cells_V": {"mean": 0.043, "standard_error": 0.068, "cells": 127, "mean_from_the_stack_with_no_layer": 0.308}, "r2SCAN": {"vacuum_step_hafnia_less_silica_eV": -0.953, "slab_gap_eV": 3.985, "highest_filled_state_shares": {"O": 0.94, "Si": 0.0, "Hf": 0.05, "Sc": 0.0, "Ga": 0.0}, "lowest_empty_state_shares": {"O": 0.57, "Si": 0.03, "Hf": 0.09, "Sc": 0.04, "Ga": 0.26}, "threshold_shift_V": -1.432, "largest_force_left_eV_per_angstrom": 0.09, "dopants": {"Ga": {"effective_coordination_number": 4.36, "oxygen_bond_angstrom": 1.898, "share_of_its_oxygens_on_Si": 0.41, "share_of_its_oxygens_on_Hf": 0.64}, "Sc": {"effective_coordination_number": 4.64, "oxygen_bond_angstrom": 2.062, "share_of_its_oxygens_on_Si": 0.44, "share_of_its_oxygens_on_Hf": 0.67}}, "Si_O_Si_bridges": 41, "oxygens_on_one_Si": 14, "O_O_bonds": 0}, "structure_from_the_learned_potentials": {"cell_angstrom": [10.5, 10.5, 29.0], "elements": "O Si Si Si O O O Si O O O Si Si O Si O Si Si Si O Si O O Si O O O Si Si O O O O O Si O O Si O O Si O O O O Si O O Si O O O O Si O Si O O O Si Si O O Si O O O O O O O O Hf O O Hf O O O O Hf O O Hf Hf O Hf O O O Hf O Hf O O O O O Hf O Hf O O O Hf O O Hf O O Hf Hf O O Hf O O O O Hf Hf O O O O Hf O Hf O O Hf O O O Hf O O O Hf O Hf O O Hf Sc Ga Ga Ga O O O O O O O Ga O Ga O O O Sc Ga O", "tags": "11100011111001000110111001011001110001011000001100101011000001110010000121212211121221122211111221212111221211112122221122111122221211222222112111111111111111111111", "positions_angstrom": [[5.566, 4.9, 12.237], [4.132, 4.567, 11.484], [6.324, 7.49, 9.364], [1.159, 3.825, 6.187], [6.919, 7.622, 6.203], [6.469, 1.469, 6.424], [9.967, 4.178, 10.121], [8.647, 3.733, 10.989], [3.846, 7.142, 13.58], [7.531, 0.556, 11.429], [1.911, 7.954, 12.029], [8.874, 3.632, 6.513], [10.361, 4.846, 8.688], [2.045, 10.052, 13.567], [3.841, 4.795, 5.991], [1.033, 4.197, 7.774], [7.846, 0.888, 7.102], [7.089, 1.271, 10.057], [4.638, 10.009, 10.15], [4.77, 3.497, 5.592], [6.856, 5.926, 12.06], [10.152, 1.017, 10.516], [0.346, 5.541, 16.508], [8.081, 8.376, 7.087], [1.217, 0.791, 8.424], [8.149, 4.986, 11.879], [1.856, 8.238, 7.605], [10.38, 7.187, 16.506], [0.57, 10.462, 9.654], [8.982, 2.022, 6.806], [10.392, 9.069, 9.057], [3.277, 5.898, 11.319], [5.531, 8.677, 10.084], [6.564, 10.167, 14.17], [2.26, 1.358, 7.321], [3.602, 4.779, 7.59], [3.718, 9.927, 8.815], [10.38, 1.648, 12.013], [2.317, 4.683, 5.399], [7.496, 2.882, 10.189], [10.063, 4.162, 15.966], [7.567, 8.204, 8.646], [1.594, 2.268, 6.173], [10.159, 4.002, 5.561], [4.715, 6.122, 5.67], [6.066, 3.047, 6.475], [3.619, 3.56, 12.651], [5.479, 0.9, 10.013], [0.318, 7.854, 8.08], [0.245, 6.421, 8.854], [1.617, 5.575, 13.318], [8.157, 9.908, 6.546], [1.637, 10.144, 10.806], [4.162, 3.597, 8.533], [9.135, 2.724, 12.163], [2.618, 6.642, 12.646], [7.372, 3.883, 5.951], [3.384, 2.216, 8.134], [7.768, 0.681, 8.687], [3.17, 9.232, 7.438], [5.41, 7.195, 6.679], [4.212, 3.837, 10.088], [6.695, 6.525, 10.578], [2.362, 9.515, 12.098], [5.585, 6.609, 8.194], [2.811, 0.039, 6.545], [3.951, 9.813, 11.652], [9.612, 7.793, 6.96], [8.996, 4.578, 7.835], [4.389, 8.449, 6.747], [5.712, 3.369, 8.047], [4.751, 0.012, 17.879], [4.273, 10.373, 23.172], [7.276, 0.175, 17.747], [5.745, 10.374, 21.788], [3.472, 10.167, 19.442], [2.98, 8.631, 23.545], [8.266, 6.873, 21.593], [9.606, 1.84, 19.443], [4.402, 8.406, 19.481], [7.133, 3.111, 15.788], [8.269, 3.374, 21.594], [6.346, 2.652, 13.764], [4.273, 3.374, 23.175], [6.857, 5.127, 22.079], [5.815, 1.645, 16.164], [0.67, 1.528, 18.156], [5.74, 6.875, 21.785], [0.174, 1.623, 23.596], [0.174, 8.625, 23.598], [5.749, 1.767, 18.302], [9.704, 5.028, 19.146], [8.412, 3.47, 19.433], [4.37, 1.614, 19.804], [6.196, 8.081, 15.701], [3.02, 10.375, 21.587], [5.421, 8.623, 23.601], [1.838, 8.513, 19.848], [9.525, 3.374, 23.176], [9.946, 3.09, 17.162], [1.607, 5.128, 22.074], [1.804, 1.674, 19.859], [0.402, 3.423, 14.773], [1.847, 5.153, 20.002], [1.61, 1.626, 22.072], [0.489, 6.877, 21.783], [7.706, 8.607, 19.794], [6.86, 1.624, 22.081], [7.24, 3.214, 17.803], [10.082, 10.191, 18.402], [8.354, 0.005, 19.394], [8.306, 6.707, 19.304], [5.745, 3.375, 21.788], [7.261, 5.122, 19.994], [1.609, 8.626, 22.071], [0.494, 10.376, 21.782], [0.172, 5.125, 23.598], [5.418, 5.125, 23.601], [4.43, 5.04, 19.859], [3.297, 3.362, 19.569], [9.523, 6.875, 23.175], [8.271, 10.368, 21.595], [3.29, 3.875, 15.053], [1.106, 8.255, 16.387], [4.153, 9.613, 15.303], [5.892, 10.079, 16.25], [3.018, 3.376, 21.591], [9.528, 10.372, 23.174], [8.232, 5.127, 23.549], [8.234, 1.626, 23.55], [7.564, 1.1, 13.326], [2.978, 5.13, 23.544], [2.728, 5.91, 17.699], [6.0, 4.797, 15.295], [6.859, 8.624, 22.078], [3.014, 6.884, 21.589], [0.493, 3.377, 21.783], [2.982, 1.627, 23.544], [4.27, 6.876, 23.173], [5.422, 1.624, 23.601], [3.451, 6.667, 19.553], [2.127, 10.305, 17.9], [8.232, 8.624, 23.551], [7.35, 6.467, 15.604], [2.204, 9.856, 15.542], [0.921, 5.076, 18.416], [10.317, 1.568, 14.816], [1.888, 3.781, 13.56], [10.106, 7.391, 18.14], [1.856, 3.447, 17.924], [1.225, 2.377, 12.466], [9.181, 7.349, 15.492], [0.926, 0.913, 16.042], [4.433, 3.303, 17.812], [6.847, 6.906, 13.336], [4.924, 3.877, 14.033], [8.502, 1.79, 15.088], [0.861, 8.892, 18.333], [8.603, 4.629, 15.462], [7.085, 1.664, 19.937], [7.489, 6.449, 17.548], [5.274, 8.425, 13.908], [3.257, 4.326, 16.811], [9.841, 0.658, 13.232]]}, "structure_after_r2SCAN": {"cell_angstrom": [10.5, 10.5, 29.0], "elements": "O Si Si Si O O O Si O O O Si Si O Si O Si Si Si O Si O O Si O O O Si Si O O O O O Si O O Si O O Si O O O O Si O O Si O O O O Si O Si O O O Si Si O O Si O O O O O O O O Hf O O Hf O O O O Hf O O Hf Hf O Hf O O O Hf O Hf O O O O O Hf O Hf O O O Hf O O Hf O O Hf Hf O O Hf O O O O Hf Hf O O O O Hf O Hf O O Hf O O O Hf O O O Hf O Hf O O Hf Sc Ga Ga Ga O O O O O O O Ga O Ga O O O Sc Ga O", "tags": "11100011111001000110111001011001110001011000001100101011000001110010000121212211121221122211111221212111221211112122221122111122221211222222112111111111111111111111", "positions_angstrom": [[5.71, 4.744, 12.171], [4.242, 4.471, 11.489], [6.343, 7.462, 9.368], [1.159, 3.825, 6.187], [6.919, 7.622, 6.203], [6.469, 1.469, 6.424], [10.032, 4.1, 10.092], [8.747, 3.625, 10.994], [3.914, 6.968, 13.629], [7.621, 0.412, 11.377], [1.982, 7.818, 12.08], [8.874, 3.632, 6.513], [10.361, 4.846, 8.688], [2.134, 9.927, 13.59], [3.841, 4.795, 5.991], [1.033, 4.197, 7.774], [7.846, 0.888, 7.102], [7.119, 1.209, 10.078], [4.644, 9.973, 10.147], [4.77, 3.497, 5.592], [6.963, 5.804, 12.001], [10.186, 1.025, 10.453], [0.598, 5.169, 16.431], [8.081, 8.376, 7.087], [1.217, 0.791, 8.424], [8.279, 4.916, 11.829], [1.856, 8.238, 7.605], [10.638, 6.808, 16.417], [0.59, 10.437, 9.647], [8.982, 2.022, 6.806], [10.392, 9.069, 9.057], [3.382, 5.801, 11.355], [5.522, 8.627, 10.084], [6.8, 9.823, 14.099], [2.26, 1.358, 7.321], [3.602, 4.779, 7.59], [3.718, 9.927, 8.815], [10.496, 1.576, 11.959], [2.317, 4.683, 5.399], [7.546, 2.805, 10.244], [10.286, 3.795, 15.949], [7.567, 8.204, 8.646], [1.594, 2.268, 6.173], [10.159, 4.002, 5.561], [4.715, 6.122, 5.67], [6.066, 3.047, 6.475], [3.767, 3.403, 12.609], [5.509, 0.855, 10.051], [0.318, 7.854, 8.08], [0.245, 6.421, 8.854], [1.729, 5.376, 13.339], [8.157, 9.908, 6.546], [1.572, 10.019, 10.847], [4.162, 3.597, 8.533], [9.254, 2.638, 12.179], [2.691, 6.496, 12.687], [7.372, 3.883, 5.951], [3.384, 2.216, 8.134], [7.768, 0.681, 8.687], [3.17, 9.232, 7.438], [5.41, 7.195, 6.679], [4.227, 3.774, 10.083], [6.755, 6.489, 10.563], [2.382, 9.4, 12.103], [5.585, 6.609, 8.194], [2.811, 0.039, 6.545], [3.927, 9.768, 11.609], [9.612, 7.793, 6.96], [8.996, 4.578, 7.835], [4.389, 8.449, 6.747], [5.712, 3.369, 8.047], [5.05, -0.365, 17.82], [4.64, 9.929, 23.08], [7.581, -0.238, 17.669], [6.112, 9.93, 21.696], [3.781, 9.774, 19.356], [3.347, 8.187, 23.453], [8.632, 6.428, 21.501], [9.932, 1.404, 19.388], [4.731, 8.02, 19.419], [7.33, 2.812, 15.742], [8.636, 2.929, 21.502], [6.501, 2.349, 13.703], [4.64, 2.93, 23.083], [7.224, 4.682, 21.987], [6.108, 1.276, 16.105], [0.96, 1.124, 18.097], [6.107, 6.431, 21.693], [0.541, 1.179, 23.504], [0.54, 8.181, 23.506], [6.066, 1.374, 18.253], [10.037, 4.65, 19.084], [8.766, 3.058, 19.322], [4.705, 1.224, 19.744], [6.401, 7.733, 15.694], [3.387, 9.931, 21.495], [5.788, 8.178, 23.508], [2.168, 8.075, 19.737], [9.892, 2.929, 23.084], [10.184, 2.743, 17.165], [1.974, 4.684, 21.981], [2.157, 1.212, 19.758], [0.627, 3.056, 14.757], [2.189, 4.721, 19.92], [1.977, 1.182, 21.98], [0.856, 6.433, 21.69], [8.012, 8.183, 19.729], [7.227, 1.18, 21.988], [7.516, 2.836, 17.739], [10.403, 9.761, 18.358], [8.669, -0.427, 19.314], [8.613, 6.292, 19.226], [6.112, 2.931, 21.696], [7.606, 4.679, 19.9], [1.976, 8.182, 21.979], [0.861, 9.932, 21.69], [0.538, 4.681, 23.506], [5.785, 4.681, 23.509], [4.758, 4.629, 19.724], [3.616, 2.958, 19.479], [9.89, 6.43, 23.083], [8.638, 9.924, 21.503], [3.484, 3.545, 15.0], [1.367, 7.867, 16.282], [4.399, 9.334, 15.255], [6.179, 9.73, 16.199], [3.385, 2.932, 21.499], [9.895, 9.928, 23.082], [8.598, 4.682, 23.457], [8.601, 1.182, 23.458], [7.731, 0.816, 13.294], [3.345, 4.686, 23.452], [2.996, 5.542, 17.618], [6.201, 4.497, 15.223], [7.225, 8.18, 21.986], [3.38, 6.44, 21.497], [0.859, 2.932, 21.691], [3.348, 1.183, 23.452], [4.637, 6.432, 23.081], [5.788, 1.18, 23.509], [3.793, 6.271, 19.462], [2.431, 9.894, 17.787], [8.598, 8.18, 23.459], [7.577, 6.142, 15.553], [2.449, 9.531, 15.525], [1.242, 4.706, 18.34], [10.524, 1.209, 14.762], [2.047, 3.575, 13.537], [10.377, 7.005, 18.052], [2.138, 3.05, 17.848], [1.372, 2.277, 12.34], [9.418, 6.995, 15.424], [1.092, 0.54, 16.012], [4.722, 2.894, 17.705], [6.981, 6.717, 13.317], [5.099, 3.567, 13.977], [8.705, 1.49, 15.034], [1.18, 8.468, 18.234], [8.833, 4.28, 15.443], [7.428, 1.238, 19.847], [7.745, 6.066, 17.481], [5.448, 8.131, 13.916], [3.526, 3.944, 16.76], [10.011, 0.484, 13.107]]}, "run_times": ["melt and quench of 2 cells with the learned potential PET-MAD, 64 runs (164 atoms): 2,055 to 5,384 s each on 4 vCPUs (AMD EPYC, Intel Xeon).", "r²SCAN relaxation, 128 runs (164 atoms): 103 to 858 s each on 16 vCPUs (AMD EPYC, Intel Xeon).", "HSE06 single point, 4 runs (164 atoms): 388 to 704 s each on 16 vCPUs (AMD EPYC, Intel Xeon)."]}